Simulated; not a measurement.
{"material": "amorphous SiO₂/largely crystalline HfO₂ with an oxide layer of 50% Ca and 50% Sn", "family": "dipole layers between amorphous silica and largely crystalline hafnia", "design": {"dopant": "Sn", "codopant": "Ca", "share": 50}, "added_cations_1e14_per_cm2": {"Ca": 3.63, "Sn": 3.63}, "method": "Learned potentials made this structure. NEP89 quenched the two films, and PET-MAD relaxed them, and then, with every mass set to 25 u, melted the middle of the stack at 5000 K, held it at 3200 K for 4.5 ps, cooled it to 1400 K in 9 ps and then to 100 K, and relaxed it. r²SCAN at 500 eV (PAW, Γ point, dipole correction) then relaxed it for up to 12 steps, towards 0.12 eV/Å. Atoms tagged 0 stayed where the potentials put them, and those tagged 2 moved as one body. The undoped stacks' and crystalline oxides' values were calculated beforehand in the DFT code, with the same PAW files. A threshold shift is the vacuum step of a blank, which is the same stack with a layer of HfO₂, less this stack's.", "check_against_measurements": "This method missed its check: for six elements, differences between mean shifts were 0.32 V off, where 0.25 was allowed and predicting no change gives 0.44. That supports a large change's direction, and not its size. The other quantities are unchecked. No measured shift was compared for Ca. No measured shift was compared for Sn.", "limits": "There is no silicon channel, gate metal or fixed charge, and the layer was put at the interface by hand. The potentials have no explicit long-range electrostatics. PET-MAD's energies favour large dipoles more than r²SCAN's do, so it probably exaggerates differences between layers. The slab's free faces can set its gap. The melt's height is fixed by an assumed volume for each oxide, which the added thickness mostly repeats.", "note": "This is one small glass. Its step scatters from glass to glass by 0.6 to 1.2 V, depending on the layer, so only the mean of many is a prediction. A state's shares are as the DFT code divides it among the atoms, and another division would give other shares.", "zero_of_the_shifts": "The blank only adds HfO₂ to HfO₂, which should shift nothing, yet its vacuum step lies 0.26 ± 0.05 V from that of the stack with no layer, for an unknown cause. So the zero of these shifts is unsure by about that much, and those from the blank were mostly more negative than the measured ones.", "threshold_shift_of_all_cells_V": {"mean": -0.522, "standard_error": 0.074, "cells": 123, "mean_from_the_stack_with_no_layer": -0.273}, "r2SCAN": {"vacuum_step_hafnia_less_silica_eV": -1.453, "slab_gap_eV": 3.181, "highest_filled_state_shares": {"Si": 0.04, "O": 0.94, "Hf": 0.0, "Sn": 0.0, "Ca": 0.02}, "lowest_empty_state_shares": {"Si": 0.03, "O": 0.6, "Hf": 0.06, "Sn": 0.3, "Ca": 0.02}, "threshold_shift_V": -0.379, "largest_force_left_eV_per_angstrom": 0.103, "dopants": {"Ca": {"effective_coordination_number": 5.03, "oxygen_bond_angstrom": 2.368, "share_of_its_oxygens_on_Si": 0.76, "share_of_its_oxygens_on_Hf": 0.24}, "Sn": {"effective_coordination_number": 4.56, "oxygen_bond_angstrom": 2.001, "share_of_its_oxygens_on_Si": 0.47, "share_of_its_oxygens_on_Hf": 0.41}}, "Si_O_Si_bridges": 39, "oxygens_on_one_Si": 18, "O_O_bonds": 0}, "structure_from_the_learned_potentials": {"cell_angstrom": [10.5, 10.5, 29.0], "elements": "Si O O O O Si O Si O O O O O O O O Si O O O O Si Si O Si Si Si Si O O O O O O O O O Si O O O Si Si O O O Si O Si Si Si Si O O Si O O O O O O O Si Si O O Si Si O Si O O Hf O O O Hf O O Hf O Hf Hf Hf O O O Hf Hf Hf O O O O O O O O O O O Hf O Hf Hf O O O Hf Hf O Hf O Hf O O O O O Hf Hf O O O O O Hf O O O O Hf Hf O Hf O O O O O O O Hf Hf O Sn Sn O O O Ca O O O Ca Ca O O Ca O Sn O O Sn", "tags": "11111001100110100000000001110111011111111100100110011011011010110000000121211111112121121212121212212222112111111121222221222111221221112222122211111111111111111111", "positions_angstrom": [[2.35, 7.942, 12.926], [6.153, 3.84, 11.178], [8.653, 1.51, 15.205], [0.924, 7.914, 13.668], [4.082, 0.104, 10.36], [8.188, 0.898, 6.806], [1.486, 5.811, 5.157], [2.682, 0.16, 11.182], [2.909, 4.185, 11.207], [5.612, 6.841, 7.154], [10.018, 4.666, 8.416], [6.966, 3.178, 13.621], [8.927, 7.59, 13.995], [2.063, 1.444, 7.777], [8.603, 9.238, 10.484], [3.98, 1.221, 5.828], [5.26, 0.381, 6.399], [0.76, 6.857, 7.472], [5.217, 0.581, 8.0], [10.128, 4.132, 5.91], [8.543, 2.496, 7.133], [6.962, 6.324, 7.952], [1.515, 7.2, 6.066], [6.756, 0.891, 5.994], [4.861, 9.972, 9.108], [2.854, 5.761, 10.776], [9.625, 2.494, 10.375], [6.942, 8.147, 16.508], [9.312, 0.175, 5.832], [1.528, 0.005, 10.053], [8.248, 5.432, 11.632], [4.209, 6.465, 10.448], [3.102, 7.544, 6.28], [8.928, 1.29, 11.235], [2.565, 1.571, 11.982], [2.584, 9.338, 12.119], [6.222, 9.326, 9.733], [2.903, 3.117, 12.426], [2.121, 6.591, 12.015], [10.329, 1.72, 9.107], [6.79, 5.583, 9.407], [5.773, 3.936, 12.761], [1.259, 4.335, 5.871], [4.125, 8.691, 8.415], [1.603, 5.794, 9.707], [7.865, 5.227, 7.087], [2.407, 1.551, 6.147], [7.317, 10.379, 12.651], [10.031, 8.728, 13.864], [0.943, 5.465, 8.294], [9.067, 4.085, 7.165], [7.724, 9.169, 9.112], [4.42, 3.077, 13.01], [0.387, 9.993, 7.696], [8.67, 10.306, 11.734], [7.641, 6.644, 16.31], [1.448, 0.438, 5.451], [8.322, 3.349, 9.811], [5.822, 5.477, 13.203], [7.754, 7.709, 8.385], [0.072, 3.367, 11.265], [8.077, 10.421, 8.151], [7.483, 4.532, 10.522], [4.77, 4.564, 16.838], [0.643, 8.482, 5.514], [5.111, 9.277, 6.075], [0.287, 9.986, 6.073], [4.492, 8.036, 6.958], [2.027, 2.975, 5.413], [0.948, 0.635, 8.697], [1.867, 4.512, 7.374], [1.908, 3.75, 13.562], [8.397, 9.692, 22.304], [4.666, 3.246, 15.967], [4.516, 9.685, 23.791], [8.585, 4.36, 18.217], [9.897, 0.764, 19.68], [3.197, 1.062, 18.274], [3.604, 7.816, 18.068], [2.113, 6.231, 18.471], [2.086, 2.69, 16.4], [4.996, 8.104, 19.656], [0.562, 0.931, 23.401], [2.181, 9.645, 18.31], [7.282, 0.943, 22.021], [3.422, 9.629, 20.022], [6.334, 7.876, 18.038], [5.814, 0.938, 23.415], [7.541, 6.186, 18.455], [3.154, 6.176, 22.31], [10.382, 9.402, 15.322], [1.707, 9.678, 23.829], [5.974, 6.207, 19.867], [4.516, 6.18, 23.792], [3.245, 9.792, 16.417], [1.709, 6.176, 23.829], [0.795, 9.742, 19.901], [6.962, 6.192, 23.843], [1.712, 2.677, 23.828], [8.644, 6.07, 20.216], [4.566, 4.436, 21.827], [0.565, 7.929, 23.406], [4.563, 0.933, 21.829], [0.564, 4.428, 23.405], [2.097, 2.826, 18.47], [3.584, 4.486, 18.068], [4.52, 2.688, 23.784], [0.68, 6.204, 19.941], [7.352, 2.699, 18.518], [10.116, 8.014, 19.751], [0.484, 0.392, 17.728], [4.797, 0.944, 19.691], [3.394, 6.097, 20.132], [10.008, 4.44, 19.712], [9.809, 0.943, 21.817], [3.377, 2.853, 20.129], [9.814, 7.937, 21.822], [4.567, 7.928, 21.832], [9.767, 9.692, 23.775], [5.813, 4.438, 23.417], [8.4, 6.192, 22.31], [1.061, 7.952, 18.072], [7.285, 7.94, 22.024], [6.962, 2.689, 23.837], [6.959, 9.689, 23.834], [5.7, 1.429, 17.778], [4.82, 4.523, 19.819], [5.399, 0.754, 14.866], [2.036, 0.928, 22.013], [9.768, 6.186, 23.783], [8.602, 2.671, 20.173], [8.398, 2.692, 22.306], [3.152, 9.679, 22.312], [5.905, 9.85, 19.8], [4.29, 1.273, 16.336], [9.068, 7.471, 18.184], [9.811, 4.44, 21.821], [2.04, 7.927, 22.02], [7.284, 4.445, 22.026], [2.036, 4.428, 22.015], [0.944, 4.514, 18.149], [9.77, 2.688, 23.777], [5.815, 7.936, 23.419], [3.152, 2.68, 22.307], [10.215, 5.054, 14.837], [9.39, 0.198, 16.466], [1.444, 4.331, 15.427], [7.92, 9.399, 16.464], [0.586, 2.536, 19.71], [1.986, 6.124, 16.296], [10.114, 7.088, 16.162], [8.595, 1.192, 18.085], [3.526, 7.721, 13.977], [5.732, 8.441, 15.515], [7.869, 5.585, 14.225], [5.994, 6.949, 11.495], [5.945, 2.735, 19.969], [4.714, 5.962, 16.128], [0.068, 5.193, 12.345], [9.884, 9.82, 12.688], [3.907, 7.831, 15.908], [8.773, 9.639, 20.191], [6.071, 4.444, 17.895], [7.087, 1.251, 14.061]]}, "structure_after_r2SCAN": {"cell_angstrom": [10.5, 10.5, 29.0], "elements": "Si O O O O Si O Si O O O O O O O O Si O O O O Si Si O Si Si Si Si O O O O O O O O O Si O O O Si Si O O O Si O Si Si Si Si O O Si O O O O O O O Si Si O O Si Si O Si O O Hf O O O Hf O O Hf O Hf Hf Hf O O O Hf Hf Hf O O O O O O O O O O O Hf O Hf Hf O O O Hf Hf O Hf O Hf O O O O O Hf Hf O O O O O Hf O O O O Hf Hf O Hf O O O O O O O Hf Hf O Sn Sn O O O Ca O O O Ca Ca O O Ca O Sn O O Sn", "tags": "11111001100110100000000001110111011111111100100110011011011010110000000121211111112121121212121212212222112111111121222221222111221221112222122211111111111111111111", "positions_angstrom": [[2.182, 7.781, 12.855], [6.077, 3.68, 11.09], [8.364, 1.146, 15.159], [0.618, 7.71, 13.278], [4.057, 0.038, 10.382], [8.188, 0.898, 6.806], [1.486, 5.811, 5.157], [2.632, 0.027, 11.168], [2.88, 4.012, 11.122], [5.612, 6.841, 7.154], [10.018, 4.666, 8.416], [6.784, 3.046, 13.585], [8.656, 7.389, 13.874], [2.063, 1.444, 7.777], [8.631, 9.233, 10.444], [3.98, 1.221, 5.828], [5.26, 0.381, 6.399], [0.76, 6.857, 7.472], [5.217, 0.581, 8.0], [10.128, 4.132, 5.91], [8.543, 2.496, 7.133], [6.962, 6.324, 7.952], [1.515, 7.2, 6.066], [6.756, 0.891, 5.994], [4.861, 9.972, 9.108], [2.845, 5.599, 10.738], [9.623, 2.496, 10.38], [6.617, 7.704, 16.563], [9.312, 0.175, 5.832], [1.508, -0.091, 10.014], [8.088, 5.353, 11.605], [4.196, 6.291, 10.366], [3.102, 7.544, 6.28], [9.003, 1.28, 11.278], [2.432, 1.417, 11.983], [2.528, 9.179, 12.082], [6.226, 9.322, 9.716], [2.777, 2.978, 12.369], [2.156, 6.395, 12.004], [10.348, 1.726, 9.126], [6.753, 5.536, 9.375], [5.614, 3.793, 12.651], [1.259, 4.335, 5.871], [4.125, 8.691, 8.415], [1.572, 5.749, 9.718], [7.865, 5.227, 7.087], [2.407, 1.551, 6.147], [7.117, 10.401, 12.383], [9.789, 8.5, 13.773], [0.943, 5.465, 8.294], [9.067, 4.085, 7.165], [7.725, 9.169, 9.097], [4.305, 2.893, 12.938], [0.387, 9.993, 7.696], [8.587, 10.306, 11.683], [7.224, 6.19, 16.243], [1.448, 0.438, 5.451], [8.29, 3.285, 9.787], [5.629, 5.335, 13.074], [7.754, 7.709, 8.385], [0.022, 3.44, 11.244], [8.077, 10.421, 8.151], [7.391, 4.434, 10.469], [4.313, 3.873, 16.752], [0.643, 8.482, 5.514], [5.111, 9.277, 6.075], [0.287, 9.986, 6.073], [4.492, 8.036, 6.958], [2.027, 2.975, 5.413], [0.948, 0.635, 8.697], [1.867, 4.512, 7.374], [1.811, 3.644, 13.493], [7.94, 9.138, 22.24], [4.075, 2.45, 16.059], [4.059, 9.131, 23.726], [8.181, 3.784, 18.151], [9.494, 0.26, 19.641], [2.873, 0.582, 18.136], [3.288, 7.182, 18.038], [1.694, 5.723, 18.484], [1.248, 2.394, 16.261], [4.612, 7.528, 19.636], [0.105, 0.377, 23.337], [1.794, 9.179, 18.233], [6.825, 0.389, 21.957], [2.985, 9.091, 19.928], [6.072, 7.407, 18.104], [5.357, 0.384, 23.351], [7.124, 5.592, 18.378], [2.697, 5.622, 22.246], [10.2, 9.038, 15.275], [1.25, 9.124, 23.765], [5.518, 5.591, 19.736], [4.059, 5.626, 23.728], [2.916, 9.203, 16.433], [1.252, 5.622, 23.765], [0.37, 9.262, 19.825], [6.504, 5.638, 23.779], [1.254, 2.123, 23.764], [8.168, 5.49, 20.159], [4.109, 3.882, 21.763], [0.107, 7.375, 23.342], [4.105, 0.379, 21.765], [0.106, 3.875, 23.341], [1.589, 2.24, 18.247], [3.133, 3.945, 17.973], [4.062, 2.134, 23.72], [0.25, 5.727, 19.956], [6.959, 2.127, 18.475], [9.701, 7.519, 19.699], [0.21, 0.031, 17.666], [4.374, 0.392, 19.649], [2.954, 5.532, 20.101], [9.603, 3.944, 19.659], [9.352, 0.389, 21.753], [2.903, 2.296, 20.047], [9.357, 7.383, 21.758], [4.11, 7.374, 21.768], [9.31, 9.138, 23.711], [5.356, 3.884, 23.353], [7.942, 5.638, 22.246], [0.686, 7.478, 18.05], [6.827, 7.386, 21.96], [6.505, 2.136, 23.773], [6.502, 9.136, 23.77], [5.468, 0.684, 17.771], [4.335, 3.91, 19.743], [5.308, 0.317, 14.734], [1.578, 0.374, 21.949], [9.311, 5.633, 23.719], [8.154, 2.104, 20.124], [7.94, 2.139, 22.242], [2.695, 9.125, 22.248], [5.46, 9.288, 19.864], [4.184, 0.424, 16.294], [8.73, 6.803, 18.148], [9.354, 3.886, 21.757], [1.583, 7.373, 21.956], [6.827, 3.891, 21.962], [1.579, 3.874, 21.951], [0.55, 4.065, 18.171], [9.313, 2.134, 23.713], [5.358, 7.382, 23.355], [2.695, 2.126, 22.243], [9.924, 4.908, 14.66], [9.101, -0.197, 16.373], [1.065, 4.058, 15.273], [7.772, 8.813, 16.442], [0.144, 2.034, 19.603], [1.684, 5.78, 16.236], [9.706, 6.82, 16.134], [8.265, 0.674, 18.002], [3.178, 7.566, 14.065], [5.301, 8.064, 15.727], [7.654, 5.333, 14.13], [5.956, 6.844, 11.417], [5.5, 2.17, 19.892], [4.323, 5.232, 15.932], [-0.098, 5.326, 12.246], [9.615, 9.764, 12.797], [3.526, 7.152, 15.941], [8.35, 9.106, 20.113], [5.639, 3.786, 17.772], [6.862, 1.101, 13.916]]}, "run_times": ["melt and quench of 2 cells with the learned potential PET-MAD, 64 runs (164 atoms): 2,916 to 5,098 s each on 4 vCPUs (AMD EPYC, Intel Xeon).", "r²SCAN relaxation, 128 runs (164 atoms): 119 to 1,020 s each on 16 vCPUs (AMD EPYC, Intel Xeon).", "HSE06 single point, 2 runs (164 atoms): 821 to 843 s each on 16 vCPUs (Intel Xeon)."]}